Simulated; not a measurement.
{"formula": "C14H10FN3O", "space_group": "P-1", "property": "relaxed structure and formation energy", "method": {"name": "r²SCAN+rVV10", "program": "dft", "known_error": "On molecular and organic crystals with hydrogen in our tests, none with a Hubbard U, it put 14 formation energies 0.1 eV per atom below their measured enthalpies, and made volumes 5% too small, on average. Its competing phases and elements may have used any of our builds. Put on one zero, their energies agreed within 0.13 meV per atom in nine of ten, but about one magnetic run in fifty ended in another state."}, "notes": ["The hull is built from a list of measured and predicted phases of these elements, in the same method. Most of those were relaxed by a learned potential and then loosely by DFT, which in a few left the potential's cell as it was.", "The formation energy leaves out zero-point energy, which matters with so much hydrogen, and in our tests those of compounds rich in N–H bonds lay 0.06 to 0.19 eV per atom below their measured enthalpies.", "The cohesive energy is relative to free atoms, and not to free molecules.", "An organic compound can lie far above the hull and still keep, since its bonds change only over high barriers.", "The groups are judged by their atoms' distances, and leave out bonds to metals.", "A label such as C1 counts that element's sites, in the structure's order.", "The formation energy is relative to graphite, H₂ molecules, O₂ molecules, N₂ molecules and F₂ molecules.", "Our list of phases has no other structure of this formula, so none was compared."], "caution": "Some of these results are doubtful; see the notes after them.", "structure": {"cell": {"a": 6.137, "b": 9.116, "c": 10.945, "alpha": 66.77, "beta": 79.71, "gamma": 87.21}, "sites": [["C", "2i", 0.0284, 0.4058, 0.375], ["C", "2i", 0.0193, 0.7795, 0.0777], ["C", "2i", 0.0113, 0.9604, 0.3181], ["C", "2i", 0.0589, 0.354, 0.1736], ["C", "2i", 0.0653, 0.9017, 0.218], ["C", "2i", 0.0669, 0.6476, 0.7062], ["C", "2i", 0.0873, 0.1894, 0.8067], ["C", "2i", 0.2014, 0.0724, 0.6052], ["C", "2i", 0.2466, 0.4632, 0.3364], ["C", "2i", 0.243, 0.8542, 0.0372], ["C", "2i", 0.2794, 0.4075, 0.1356], ["C", "2i", 0.2977, 0.2247, 0.7289], ["C", "2i", 0.3482, 0.1637, 0.6302], ["C", "2i", 0.3706, 0.4639, 0.2164], ["H", "2i", 0.0681, 0.6, 0.53], ["H", "2i", 0.1288, 1.0321, 0.3351], ["H", "2i", 0.1983, 0.7484, 0.8731], ["H", "2i", 0.2365, 0.693, 0.6757], ["H", "2i", 0.2537, 0.0279, 0.5265], ["H", "2i", 0.3208, 0.5041, 0.4006], ["H", "2i", 0.3762, 0.4017, 0.045], ["H", "2i", 0.3906, 0.9999, 0.1109], ["H", "2i", 0.4201, 0.292, 0.7468], ["H", "2i", 0.5414, 0.5077, 0.1853], ["O", "2i", 0.3852, 0.8569, 0.9398], ["N", "2i", 0.04, 0.7014, 0.9055], ["N", "2i", 0.0752, 0.288, 0.9853], ["N", "2i", 0.2621, 0.9228, 0.1255], ["F", "2i", 0.446, 0.805, 0.4465]], "relaxed_in": "r²SCAN+rVV10", "before_relaxation": {"source": "a measured one from the Crystallography Open Database", "space_group": "P-1", "cell": {"a": 6.484, "b": 8.725, "c": 11.672, "alpha": 69.98, "beta": 75.43, "gamma": 88.33}, "sites": [["C", "2i", 0.0094, 0.4132, 0.3566], ["C", "2i", 0.015, 0.789, 0.0736], ["C", "2i", 0.017, 0.9408, 0.3239], ["C", "2i", 0.0503, 0.3486, 0.1685], ["C", "2i", 0.0645, 0.8957, 0.2189], ["C", "2i", 0.0778, 0.6445, 0.7184], ["C", "2i", 0.0879, 0.1855, 0.8103], ["C", "2i", 0.1875, 0.094, 0.5986], ["C", "2i", 0.2208, 0.4652, 0.3206], ["C", "2i", 0.2376, 0.8592, 0.0354], ["C", "2i", 0.2649, 0.3988, 0.1327], ["C", "2i", 0.2929, 0.2207, 0.7326], ["C", "2i", 0.336, 0.174, 0.6286], ["C", "2i", 0.3471, 0.4576, 0.2088], ["H", "2i", 0.0764, 0.5831, 0.5676], ["H", "2i", 0.1202, 0.9935, 0.3424], ["H", "2i", 0.1751, 0.7408, 0.8809], ["H", "2i", 0.2218, 0.6787, 0.6934], ["H", "2i", 0.2252, 0.064, 0.5273], ["H", "2i", 0.2783, 0.505, 0.3711], ["H", "2i", 0.3526, 0.3928, 0.058], ["H", "2i", 0.3724, 0.9647, 0.1257], ["H", "2i", 0.3971, 0.2736, 0.7502], ["H", "2i", 0.4906, 0.4929, 0.1841], ["O", "2i", 0.376, 0.8649, 0.9388], ["N", "2i", 0.0413, 0.7111, 0.9053], ["N", "2i", 0.0754, 0.2775, 0.9876], ["N", "2i", 0.2569, 0.9187, 0.1257], ["F", "2i", 0.4627, 0.794, 0.4491]]}}, "values": {"formation_energy_eV_per_atom": -0.116, "energy_above_hull_meV_per_atom": 272, "cohesive_energy_eV_per_atom": 5.27, "band_gap_eV": 1.84, "gap_is_direct": false, "least_direct_gap_eV": 1.86, "density_g_per_cm3": 1.53, "volume_Å3_per_atom": 9.54, "magnetic_order": "none", "covalent_groups_of_non_metals_per_formula_unit": {"C14H10FN3O": 1}, "dimensions_of_bonding": 0, "is_polar": false, "nearest_neighbours_Å": {"H–N": 1.02, "C–H": 1.08, "C–O": 1.24, "C–N": 1.31, "C–F": 1.36, "C–C": 1.38}, "neighbours": {"C1, C3, C6, C8, C9, C11, C12 and C14": "1 H at 1.08 to 1.09 Å and 2 C at 1.38 to 1.40 Å (C–C–C 117 to 121°)", "C2, C4 and C5": "1 N at 1.31 to 1.40 Å and 2 C at 1.38 to 1.48 Å", "C7": "3 C (1 at 1.39, 1 at 1.41 and 1 at 1.44 Å)", "C10": "1 O at 1.24 Å, 1 N at 1.36 Å and 1 C at 1.48 Å", "C13": "1 F at 1.36 Å and 2 C at 1.38 and 1.39 Å", "H1, H2, H4, H5, H6, H7, H9 and H10": "1 C at 1.08 to 1.09 Å", "H3 and H8": "1 N at 1.02 to 1.03 Å, facing 1 O at 1.80 to 1.95 Å (N–H···O 134 to 172°)", "O": "1 C at 1.24 Å", "N1": "1 H at 1.02 Å, 1 N at 1.31 Å and 1 C at 1.39 Å (N–N–C 121°)", "N2": "1 C at 1.31 Å and 1 N at 1.31 Å (C–N–N 118°)", "N3": "1 H at 1.03 Å and 2 C at 1.36 and 1.40 Å (C–N–C 111°)", "F": "1 C at 1.36 Å"}, "lowest_mixture_of_other_formulas": [{"formula": "C", "share_of_atoms": 0.466}, {"formula": "NH4F·NH3", "space_group": "Pca2_1", "share_of_atoms": 0.345, "formation_energy_eV_per_atom": -0.725, "structure_is_from": "the Materials Project"}, {"formula": "NH4CH2O2N", "space_group": "Ibam", "share_of_atoms": 0.19, "formation_energy_eV_per_atom": -0.731, "structure_is_from": "the Materials Project"}], "energy_above_that_mixture_meV_per_atom": 272}, "measured": ["Measured at an unlisted temperature: a = 6.484 Å, b = 8.725 Å, c = 11.672 Å, α = 69.98°, β = 75.43° and γ = 88.33° (Wei et al., Acta Crystallographica E, 2011; COD 2230215). The relaxed volume is 7.7% smaller. In the measured cell, the relaxed fractional coordinates put every atom but H within 0.28 Å of its measured place, and every H within 0.49 Å. A measured place of H is often rough, above all where it was found with X-rays, which hardly see H and put it too near the atom that it is bonded to."], "notes_on_the_results": {"notes": ["DFT reaches this structure both by itself and after a learned potential has taken the relaxation's first steps. No distortion of lower symmetry was looked for, except any that an order of spins or orbitals brings, so the crystal may be unstable against one.", "Its volume ends 8% smaller and its cell's c ends 6% shorter than in the measured structure from which it began. The calculation leaves out thermal and zero-point expansion.", "The strongest bonds, judged by their lengths, form separate C₁₄H₁₀ON₃F groups, and the shortest contact between those is H–O at 1.80 Å. Between atoms other than H it is O–N at 2.82 Å.", "No moments survive from a start with parallel spins.", "The band gap is indirect, from a point near k = (0.51, 0.26, 0.43) to the zone-boundary point k = (0.5, −0.5, 0). The least direct gap lies at a point near k = (0.5, 0.42, 0.42). Here k is in the reciprocal axes of the conventional cell.", "In our tests on crystals of molecules, so narrow a gap in r²SCAN+rVV10 was typically 25 to 40% narrower than HSE06's, which may itself be too narrow."]}, "run_times": {"relaxation_and_ground_state": ["The learned potential PET-MAD, first guess at the structure, which DFT may not use (58 atoms): 43 s on 4 vCPUs (AMD EPYC).", "r²SCAN+rVV10 single point, 2 runs (58 atoms, 16 k-points, spin-polarised): 13 to 16 s each on 16 vCPUs (AMD EPYC).", "r²SCAN+rVV10 relaxation, 5 runs (58 atoms): from 9 s (12 k-points, 2 steps) to 32 s (12 k-points, 13 steps) on 16 vCPUs, summing to 1.9 min.", "r²SCAN+rVV10 single point with band energies, 4 runs (58 atoms, 24 k-points): from 12 s (bands at 15 k-points) to 19 s (bands at 60 k-points) on 16 vCPUs (AMD EPYC), summing to 63 s.", "Together these used 58 vCPU-minutes."]}}